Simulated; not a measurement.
{"formula": "Tl2BiP2S7", "space_group": "C2/c", "property": "relaxed structure and ground state", "method": {"name": "r²SCAN", "program": "VASP 6.6.1", "in_general": "The crystal is relaxed with density functional theory in VASP, a plane-wave PAW code, using r²SCAN, a meta-GGA functional, with spin. DFT starts from a learned potential's guess (PET-MAD or PET-OMat) where that lies near the starting structure, and from the starting structure too where the guess goes far. A few collinear magnetic orders are tried wherever a moment survives, and the relaxation keeps the starting symmetry unless such an order lowers it. All this is at 0 K, for perfectly ordered crystals, without zero-point energy, spin–orbit coupling, a Hubbard U or long-range dispersion forces. VASP gives the energies, forces and stresses, and our own optimiser moves the atoms and the cell, with the stress corrected for the finite cutoff.", "caveats": ["Spin–orbit coupling, which is left out, may narrow this gap. In our tests on 266 insulators with bismuth, pooled over methods from PBE and r²SCAN to hybrids and G₀W₀, it took 0.45 eV off the gap in the median, and up to 1.7."]}, "values": {"volume_Å3_per_atom": 26.63, "density_g_per_cm3": 4.7, "formation_energy_eV_per_atom": -0.471, "cohesive_energy_eV_per_atom": 3.28, "band_gap_eV": 2.4, "least_direct_gap_eV": 2.48, "magnetic_order": "none"}, "structure": {"cell": {"a": 23.33, "b": 6.755, "c": 18.832, "beta": 120.55}, "sites": [["Tl", "8f", 0.0069, 0.0423, 0.3803], ["Tl", "8f", 0.1777, 0.4975, 0.5272], ["Bi", "8f", 0.1629, 0.4406, 0.7463], ["P", "8f", 0.0491, 0.4689, 0.8087], ["P", "8f", 0.1636, 0.0113, 0.1366], ["S", "8f", 0.0288, 0.4718, 0.8991], ["S", "8f", 0.0967, 0.2179, 0.8053], ["S", "8f", 0.1004, 0.2225, 0.5861], ["S", "8f", 0.1, 0.2927, 0.3036], ["S", "8f", 0.1076, 0.2611, 0.1042], ["S", "8f", 0.217, 0.0299, 0.7628], ["S", "8f", 0.2301, 0.0196, 0.0954]], "relaxed_in": "r²SCAN", "starting_structure": "a measured one from the Crystallography Open Database", "before_relaxation": {"space_group": "C2/c", "cell": {"a": 22.964, "b": 6.694, "c": 18.472, "beta": 121.2}, "sites": [["Tl", "8f", 0.011, 0.0234, 0.3864], ["Tl", "8f", 0.1819, 0.4988, 0.5269], ["Bi", "8f", 0.1605, 0.4558, 0.7454], ["P", "8f", 0.0488, 0.4824, 0.8112], ["P", "8f", 0.1624, 0.0021, 0.1348], ["S", "8f", 0.0242, 0.4837, 0.8996], ["S", "8f", 0.0985, 0.2295, 0.8104], ["S", "8f", 0.0986, 0.2356, 0.5827], ["S", "8f", 0.1015, 0.2754, 0.3088], ["S", "8f", 0.1048, 0.252, 0.0982], ["S", "8f", 0.2168, 0.0349, 0.7642], ["S", "8f", 0.2305, 0.0085, 0.0931]]}}, "measured": ["Measured at 175 K: a = 22.964 Å, b = 6.694 Å, c = 18.472 Å and β = 121.20° (McGuire et al., Chemistry of Materials, 2005; COD 4000519). The relaxed volume is 5.2% larger. In the measured cell, the relaxed fractional coordinates put every atom within 0.17 Å of its measured place."], "notes_on_the_results": {"notes": ["Relaxed Tl₂BiP₂S₇: space group C2/c, 48 atoms in the primitive cell, 26.63 Å³ per atom, 4.70 g/cm³", "Neighbours: Tl1 has 9 S at 3.19 to 3.59 Å [1 more S at 4.17 Å]. Tl2 has 5 S at 3.07 to 3.49 Å [1 more S at 3.71 Å]. Bi has 7 S at 2.76 to 3.06 Å. P1 has 3 S (1 at 1.99, 1 at 2.03 and 1 at 2.05 Å) and 1 P at 2.23 Å. P2 has 4 S at 2.03 to 2.07 Å. S1 has 1 P at 1.99 Å and 3 Tl (1 at 3.07, 1 at 3.31 and 1 at 3.50 Å). S2 and S4 have 1 P at 2.03 to 2.05 Å, 1 Bi at 2.76 to 2.86 Å (P–S–Bi 87 to 89°) and 2 Tl at 3.51 to 3.59 Å. S3 has 1 P at 2.04 Å, 1 Bi at 2.99 Å and 3 Tl (1 at 3.16, 1 at 3.39 and 1 at 3.56 Å). S5 has 1 P at 2.03 Å, 1 Bi at 3.06 Å and 2 Tl at 3.14 and 3.19 Å. S6 has 1 P at 2.07 Å, 2 Bi at 2.96 and 3.00 Å and 1 Tl at 3.44 Å. S7 has 1 P at 2.06 Å, 1 Bi at 2.76 Å (P–S–Bi 92°) and 1 Tl at 3.49 Å. The shortest Bi–P distance is 3.41 Å and Tl–P 3.67 Å.", "DFT ends in this structure both from the starting structure and from a learned potential's guess.", "Formation energy: −0.471 eV per atom, from hcp Tl (space group P6_3/mmc), rhombohedral Bi (space group R-3m), black P (space group Cmce; measured enthalpies usually start from red P or else from white P, which lies higher) and orthorhombic S₈ (space group Fddd).", "Magnetism: no moments survive from a start with parallel spins.", "Band gap (r²SCAN): 2.40 eV, indirect, from a point near k = (0, 0.33, 0) to a point near k = (0.33, 0, −0.5). The least direct gap is 2.48 eV, at Γ. Spin–orbit coupling, which is left out, may narrow this gap. In our tests on 266 insulators with bismuth, pooled over methods from PBE and r²SCAN to hybrids and G₀W₀, it took 0.45 eV off the gap in the median, and up to 1.7. Here k is in the reciprocal axes of the conventional cell."]}, "run_times": {"this_calculation": ["The learned potential PET-MAD, first guess at the structure, which DFT may not use (48 atoms): 35 s on 4 vCPUs (AMD EPYC).", "VASP, r²SCAN single point, 2 runs (48 atoms, 5 k-points, spin-polarised, light settings): 9.5 to 10 min each on 16 vCPUs.", "The learned potential PET-OMat, finite-difference Hessian to precondition DFT's relaxation, 3 runs (48 atoms): 15 to 17 s each on 4 vCPUs (Intel Xeon), summing to 49 s.", "VASP, r²SCAN relaxation, 2 runs (48 atoms): 18 min (3 k-points, 5 steps) and 26 min (5 k-points, 4 steps) on 16 vCPUs (AMD EPYC).", "VASP, r²SCAN relaxation (48 atoms, 24 k-points, 3 steps): 18 min on 32 vCPUs (AMD EPYC).", "VASP, r²SCAN single point with band energies (48 atoms, 10 k-points, bands at 59 k-points): 2.3 h on 16 vCPUs (AMD EPYC).", "Together these used 63 vCPU-hours."]}}